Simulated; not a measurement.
{"formula": "Nd4Cu(TeO3)5Cl3", "space_group": "C2", "property": "refractive index and optical absorption", "method": {"name": "r²SCAN by independent particles, moved to HSE06's gap, without excitons, local fields, phonons or spin–orbit coupling", "program": "our DFT code", "known_error": "We have no test with 4f electrons held in the core, and in our tests on 54 other crystals with direct gaps over 1.2 eV, it missed the refractive index measured below the gap by 3% on average."}, "notes": ["If p, d or f levels of Te form a band edge, spin–orbit coupling mixes them, which can brighten a weak or forbidden transition, though not one that parity forbids, and can shrink the spread between polarisations. The 4f electrons of Nd are held in the core, so every transition from or to them is missing, and the real crystal can absorb light below these onsets.", "The onsets share the error of HSE06's gap. In our tests on 80 compounds of Cu or Ag, HSE06 missed the measured gap by 0.35 eV on average, and was usually too narrow.", "Coordinates of k are in the reciprocal axes of the conventional cell.", "The remaining notes are on the crystal's structure and ground state.", "Nd is calculated as trivalent, with its 4f electrons held in the core, so their moment and levels are left out. Its PAW file is pslibrary's, regenerated with an added f projector that was set by agreement with VASP.", "r²SCAN puts Cu's and Ag's filled d levels too high, so such a compound's gap is typically 0.8 to 1.5 eV too narrow, and can close.", "The ground state's values with spin–orbit coupling are our DFT code's without it, plus the changes that VASP finds in r²SCAN, since our DFT code can't add it with our PAW files that hold 4f electrons in the core."], "caution": "Some of these results are doubtful; see the notes after them.", "structure": {"cell": {"a": 23.087, "b": 5.687, "c": 17.774, "beta": 125.01}, "sites": [["Nd", "2a", 0, 0, 0], ["Nd", "2b", 0, 0.0528, 0.5], ["Nd", "4c", 0.0802, 0.4937, 0.1979], ["Nd", "4c", 0.0908, 0.5086, 0.426], ["Nd", "4c", 0.2093, 0.9968, 0.6292], ["Cu", "4c", 0.2063, 0.2722, 0.9103], ["Te", "4c", 0.0042, 0.9647, 0.733], ["Te", "4c", 0.0952, 0.5605, 0.9778], ["Te", "4c", 0.1091, 0.512, 0.6477], ["Te", "4c", 0.192, 0.9587, 0.1865], ["Te", "4c", 0.2039, 0.1013, 0.4113], ["Cl", "4c", 0.0996, 0.4781, 0.8229], ["Cl", "4c", 0.1893, 0.067, 0.7784], ["Cl", "4c", 0.1947, -0.0093, 0.996], ["O", "4c", 0.0129, 0.9029, 0.3828], ["O", "4c", 0.016, 0.4012, 0.594], ["O", "4c", 0.0222, 0.7723, 0.8968], ["O", "4c", 0.0289, 0.3136, 0.9366], ["O", "4c", 0.0568, 0.2239, 0.3006], ["O", "4c", 0.0664, 0.7387, 0.2971], ["O", "4c", 0.0879, 0.6765, 0.0743], ["O", "4c", 0.0946, 0.7598, 0.5661], ["O", "4c", 0.1102, 0.1322, 0.1524], ["O", "4c", 0.1168, 0.288, 0.5741], ["O", "4c", 0.1799, 0.3961, 0.3522], ["O", "4c", 0.1839, 0.2034, 0.4949], ["O", "4c", 0.1883, 0.7202, 0.2574], ["O", "4c", 0.2005, 0.7064, 0.5188], ["O", "4c", 0.2414, 0.6268, 0.7058]], "relaxed_in": "r²SCAN", "starting_structure": "a measured one from the Crystallography Open Database"}, "values": {"refractive_index_at_long_wavelengths": 1.99, "electronic_permittivity": 3.96, "refractive_index_at_589_nm": 2.04, "refractive_index_at_589_nm_by_polarisation": {"at 62° from c": 2.02, "at 27° from a": 2.05, "along b": 2.06}, "birefringence_at_long_wavelengths": 0.03, "birefringence_at_589_nm": 0.041, "abbe_number": 23, "onset_of_direct_absorption_at_1_per_μm_eV": 3.09, "onset_above_band_gap_eV": 0.1, "onset_of_direct_absorption_at_10_per_μm_eV": 5.6, "direct_absorption_at_589_nm_per_μm": 0, "efficiency_of_an_ideal_solar_cell_0.5_μm_thick_by_direct_absorption_percent": 3.2}, "ground_state": {"method": "r²SCAN", "program": "our DFT code", "energy_above_hull_meV_per_atom": 0, "magnetic_order_without_4f_moments": "none"}, "notes_on_the_results": {"notes": ["Every transition is moved up by 1.31 eV, which makes the least direct gap 3.06 eV, as in HSE06. The band gap in HSE06 is 2.98 eV, and without phonons nothing is absorbed between the two.", "The transition across r²SCAN's least direct gap, at a point near k = (0, 0.44, 0), is weak: its Kane energy 2|p|²/m is 0.03 eV, as a mean over polarisations. No transition at that point up to 3.0 eV higher has a mean Kane energy of 1 eV.", "Some polarisation reaches 1 per μm at 3.06 eV, and at 3.22 eV all of them do, a spread of 0.16 eV. The first polarisation lies along b and the last at 19° from a, 90° apart. In between, the strongest absorption falls back to 0.83 per μm, at 3.16 eV.", "Up to 10 eV, the mean ε₂, smoothed by 0.1 eV, has peaks of 0.65 at 4.0 eV and 4.4 at 7.4 eV.", "Sunlight (AM1.5G) offers 1.9 mA/cm² above the band gap of 2.98 eV, of which a film 500 nm thick on a mirror, with no reflection at its front, absorbs 1.3 by direct transitions. With only the radiative loss of a perfect absorber with that gap, a film's efficiency would be 3.2%.", "Spin–orbit coupling, which is left out, narrows the least direct gap by an estimated 0.10 eV, and may move the onsets by as much."]}, "run_times": {"this_property": ["Our DFT code, HSE06 single point with band energies (56 atoms, 5 k-points, bands at 7 k-points): 11 min on 32 vCPUs (AMD EPYC).", "Our DFT code, r²SCAN single point with independent-particle optics (56 atoms, 20 k-points, 10-point k-mesh for the optics, 485 bands, k·p interpolation between the k-points): 94 s on 16 vCPUs (AMD EPYC).", "Our DFT code, r²SCAN single point with independent-particle optics (56 atoms, 20 k-points, 1 k-point for the optics, 124 empty bands): 98 s on 16 vCPUs (AMD EPYC).", "Together these used 6.9 vCPU-hours."]}}